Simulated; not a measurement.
{"formula": "ScZrFe4", "space_group": "F-43m", "property": "magnetic ground state among collinear orders", "method": {"name": "r²SCAN", "program": "dft", "known_error": "On metals of V to Ni other than oxides and halides in our tests, it told rightly whether a magnet has a net moment or is an antiferromagnet in 82 of 96, made strong magnets' net moments 14% too large on average, and gave moments to 13 of 22 that have no magnetic order. Its competing phases and elements may have used one too. Put on one zero, their energies agreed within 0.13 meV per atom in nine of ten, but about one magnetic run in fifty ended in another state."}, "notes": ["The moments are spins alone, and a site's is that within a sphere whose radius is about 0.4 of its atom's shortest bond.", "Moments that are too large can reverse the polarisation's sign, as they do in iron.", "In our tests r²SCAN made most magnetic metals' net moments too large, a few by over half. A weak moment can be several times too large, and even a large one may not be real."], "caution": "Some of these results are doubtful; see the notes after them.", "structure": {"cell": {"a": 7.07}, "sites": [["Sc", "4a", 0, 0, 0], ["Zr", "4c", 0.25, 0.25, 0.25], ["Fe", "16e", 0.6253, 0.6253, 0.6253]], "relaxed_in": "r²SCAN", "starting_structure": "a calculated one from the Materials Project"}, "values": {"magnetic_order": "ferrimagnetic", "kind_of_order_is_decided_in_this_method": true, "net_moment_μB_per_formula_unit": 6.97, "magnetisation_T": 0.92, "site_moments_μB": {"Sc": -0.67, "Zr": -0.83, "Fe": 2.51}, "spin_polarisation_at_fermi_level_percent": -19, "list_of_orders": [{"order": "parallel spins on Fe with Sc and Zr opposed", "energy_meV_per_magnetic_atom": 0}, {"order": "spins opposed in 1/4 of the Fe–Fe pairs at 2.50 Å and 1/3 at 7.50 Å", "energy_meV_per_magnetic_atom": 184}, {"order": "spins opposed in 1/4 of the Fe–Fe pairs at 2.50 Å and 5/6 at 7.50 Å", "energy_meV_per_magnetic_atom": 195}, {"order": "spins opposed in 1/3 of the Fe–Fe pairs at 2.50 Å and 4/9 at 7.50 Å", "energy_meV_per_magnetic_atom": 246}]}, "ground_state": {"method": "r²SCAN", "program": "dft", "energy_above_hull_meV_per_atom": 0}, "notes_on_the_results": {"notes": ["By their coarse meshes of k-points, the list's energies can be several meV off.", "The polarisation is averaged over about 0.1 eV, and is negative since it favours the minority spin.", "This is the lowest state found from nine collinear starts. The list's distances and energies, per Fe, are from rougher runs with fewer k-points, on the structure relaxed from parallel spins. With the two compared states relaxed and with the full k-points, the best other state whose large spins aren't parallel lies 177 meV per Fe higher. The list leaves out further states, from +277 up."]}}